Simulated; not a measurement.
{"formula": "C8H6O4", "space_group": "P-1", "property": "band gap", "method": {"name": "HSE06, without phonons or spin–orbit coupling, but for the values that name the coupling", "program": "dft", "known_error": ""}, "notes": ["HSE06's band edges were sought on its k-mesh, at points where the ground state's bands lie at or near their edges, and where its own levels pointed to a narrower gap. So a place that symmetry doesn't fix is usually taken from those bands, and is only rough.", "Coordinates of k are in the reciprocal axes of the conventional cell."], "caution": "The crystal's structure or ground state is in some doubt; see the notes after the results.", "values": {"band_gap_eV": 3.6, "gap_type": "indirect", "valence_top_at": "zone-boundary point k = (−0.5, 0.5, 0.5)", "conduction_bottom_at": "near k = (−0.47, 0.17, 0.13)", "least_direct_gap_eV": 3.69, "least_direct_gap_at": "zone-boundary point k = (−0.5, 0.5, 0.5)", "band_gap_with_spin_orbit_eV": 3.6}, "structure": {"cell": {"a": 6.627, "b": 7.06, "c": 7.977, "alpha": 91.37, "beta": 104.56, "gamma": 113.79}, "sites": [["C", "2i", 0.0639, 0.2785, 0.0817], ["C", "2i", 0.1738, 0.3831, 0.3697], ["C", "2i", 0.1811, 0.1907, 0.3441], ["C", "2i", 0.2427, 0.4936, 0.534], ["C", "2i", 0.2573, 0.0992, 0.4802], ["C", "2i", 0.3212, 0.4037, 0.6745], ["C", "2i", 0.3287, 0.2103, 0.6495], ["C", "2i", 0.4098, 0.1238, 0.8033], ["H", "2i", 0.1096, 0.783, 1.0071], ["H", "2i", 0.1954, 0.3468, 0.014], ["H", "2i", 0.2391, 0.6438, 0.554], ["H", "2i", 0.261, 0.9489, 0.4592], ["H", "2i", 0.3795, 0.4854, 0.8062], ["H", "2i", 0.4522, 0.8827, 0.8828], ["O", "2i", 0.0896, 0.436, 0.2141], ["O", "2i", 0.0986, 0.1147, 0.1703], ["O", "2i", 0.3987, 0.9355, 0.7701], ["O", "2i", 0.4835, 0.2196, 0.954]], "relaxed_in": "r²SCAN+rVV10", "starting_structure": "a measured one from the Crystallography Open Database"}, "ground_state": {"method": "r²SCAN+rVV10", "program": "dft", "energy_above_hull_meV_per_atom": 240, "band_gap_eV": 2.81, "magnetic_order": "none"}, "notes_on_the_results": {"notes": ["Spin–orbit coupling doesn't change the gap in r²SCAN on this structure, and so is taken not to change HSE06's.", "The remaining notes are on the crystal's structure and ground state.", "Its volume ends 8% smaller and its cell's a ends 6% shorter than in the measured structure from which it began. The calculation leaves out thermal and zero-point expansion."]}, "run_times": {"this_property": ["HSE06 single point with band energies (36 atoms, 36 k-points, bands at 9 k-points): 25 s on 16 vCPUs (Intel Xeon).", "r²SCAN single point, 2 runs (36 atoms): 6 s (36 k-points) and 13 s (120 k-points) on 16 vCPUs (Intel Xeon).", "r²SCAN single point with band energies, 3 runs (36 atoms, 36 k-points): from 9 s (bands at 15 k-points) to 20 s (bands at 76 k-points) on 16 vCPUs (Intel Xeon), summing to 42 s.", "r²SCAN+SOC single point with band energies (36 atoms, 36 k-points, with a search for the band edges over many further k-points): 19 s on 16 vCPUs (Intel Xeon).", "Together these used 28 vCPU-minutes.", "Of these, the runs added for a study of the band edges with spin–orbit coupling (methods run: r²SCAN, r²SCAN+SOC) used 21 vCPU-minutes.", "A calculation may also rest on runs that weren't added for it."]}}